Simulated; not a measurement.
{"formula": "LaRh2Ge2", "space_group": "P4/nmm", "property": "electric field gradients and quadrupole couplings", "method": {"name": "r²SCAN", "program": "dft", "known_error": "In our tests on 74 crystals, 83 quadrupole couplings of various elements lay typically 10% from the measured ones, and within 25% four times in five, though small ones can be far off."}, "notes": ["The gradients are for atoms at rest. Vzz is the tensor's principal value of largest size. A coupling is the size of eQVzz/h, for the isotope's tabulated quadrupole moment Q (Stone, IAEA, INDC(NDS)-0833, 2021). A site's number counts its element's sites in the structure's order."], "caution": "The crystal's structure or ground state is in some doubt; see the notes after the results.", "structure": {"origin_choice": 2, "cell": {"a": 4.301, "c": 10.059}, "sites": [["La", "2c", 0.25, 0.25, 0.2565], ["Rh", "2a", 0.75, 0.25, 0], ["Rh", "2c", 0.25, 0.25, 0.6257], ["Ge", "2b", 0.75, 0.25, 0.5], ["Ge", "2c", 0.25, 0.25, 0.8726]], "relaxed_in": "r²SCAN", "starting_structure": "a calculated one from the Alexandria database"}, "values": {"sites": {"La": {"Vzz_1e21_V_per_m2": 3.17, "asymmetry": 0.0, "Vzz_axis": "along c", "isotope": "139La", "quadrupole_coupling_size_MHz": 15.8, "highest_NQR_line_MHz": 3.39}, "Rh1": {"Vzz_1e21_V_per_m2": 1.02, "asymmetry": 0.0}, "Rh2": {"Vzz_1e21_V_per_m2": -2.45, "asymmetry": 0.0}, "Ge1": {"Vzz_1e21_V_per_m2": -7.7, "asymmetry": 0.0, "isotope": "73Ge", "quadrupole_coupling_size_MHz": 36.5, "highest_NQR_line_MHz": 6.08}, "Ge2": {"Vzz_1e21_V_per_m2": -4.45, "asymmetry": 0.0, "isotope": "73Ge", "quadrupole_coupling_size_MHz": 21.1, "highest_NQR_line_MHz": 3.52}}}, "ground_state": {"method": "r²SCAN", "program": "dft", "energy_above_hull_meV_per_atom": 21, "magnetic_order": "none"}, "notes_on_the_results": {"notes": ["At Rh1, Rh2, Ge1 and Ge2, a coarser mesh of k-points may change the gradient by up to a quarter, or by 0.04 × 10²¹ V/m² where it is small.", "The remaining notes are on the crystal's structure and ground state.", "The crystal lies 21 meV per atom above another structure of this formula, one from the Materials Project in space group I4/mmm."]}, "run_times": {"this_property": ["r²SCAN single point with electric field gradients (10 atoms, 2,250 k-points): 20 s on 16 vCPUs (AMD EPYC).", "r²SCAN single point with electric field gradients (10 atoms, 968 k-points): 18 s on 4 vCPUs (AMD EPYC).", "Together these used 6.5 vCPU-minutes."]}}